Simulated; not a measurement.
{"formula": "Ag6S2F", "space_group": "C2/m", "property": "optical response and colour of a metal", "method": {"name": "r²SCAN", "program": "dft", "known_error": "In our tests on 21 metals, its reflectance near 633 nm missed the measured one by 4 percentage points in the median, but by 19 to 28 in copper, TiN and AuAl₂, and in an earlier test by 38 in VN."}, "notes": ["The spectrum is that of independent particles, without local fields or spin–orbit coupling. The free electrons' damping isn't calculated, but taken as 0.1 eV. The transitions between bands are smeared by 0.1 eV, and their lifetimes, which would smooth peaks and dips, are left out.", "A reflectance is a flat surface's at normal incidence, and the colour is that of its mirror reflection in daylight. They and ε are means over polarisations. The film is free-standing and has that mean ε, and the sunlight is AM1.5G. The sphere is far smaller than the wavelength, and a value for a range is a mean over photon energy.", "r²SCAN puts the filled d bands of Ag too high, so any transitions from them begin too low, in a true metal by some tenths of an eV.", "The lowest plasmon is taken as the first energy at which ε₁ rises through zero with an ε₂ under 2, or under 5 if that zero is sharp."], "values": {"unscreened_plasma_energy_of_free_electrons_eV": 2.19, "least_unscreened_plasma_energy_over_polarisations_eV": 0.95, "polarisation_of_plasmon_and_onset": "in the direction in which the crystal conducts best", "lowest_plasmon_eV": null, "interband_onset_eV": null, "reflectance_percent": {"450 nm": 35, "550 nm": 33, "633 nm": 31, "650 nm": 31}, "permittivity_at_633_nm": {"ε1": 8.6, "ε2": 6.9}, "interband_ε2": {"0.5 eV": 1.0, "0.75 eV": 1.4, "1 eV": 4.1, "1.25 eV": 5.6, "1.5 eV": 7.9, "2 eV": 7.0, "3 eV": 8.1, "5 eV": 6.2}, "colour_CIELAB": {"L*": 64, "a*": -1, "b*": -3, "C*": 3}, "sunlight_absorbed_by_an_opaque_piece_percent": 67, "daylight_through_a_10_nm_film_percent": 45, "width_of_hyperbolic_range_eV": 0.38, "absorption_of_a_small_sphere_in_water_um2_per_um3": {"400 to 700 nm": 12, "700 to 1350 nm": 4.8}, "mean_interband_ε2_from_800_to_2500_nm": 4.1}, "structure": {"cell": {"a": 10.199, "b": 3.78, "c": 8.002, "beta": 94.37}, "sites": [["Ag", "4i", 0.0465, 0, 0.3154], ["Ag", "4i", 0.3531, 0, 0.0688], ["Ag", "4i", 0.3642, 0, 0.4303], ["S", "4i", 0.2733, 0, 0.749], ["F", "2a", 0, 0, 0]], "relaxed_in": "r²SCAN", "starting_structure": "a calculated one from the Alexandria database"}, "ground_state": {"method": "r²SCAN", "program": "dft", "energy_above_hull_meV_per_atom": 64, "magnetic_order": "none"}, "notes_on_the_results": {"notes": ["The free electrons' plasma energy is 2.19 eV (2.9 along b, 2.2 along a and 0.9 perpendicular to the ab plane). The plasmon is given for light polarised in the direction in which the crystal conducts best. That polarisation's ε₁ first rises through zero at 0.78 eV, but with an ε₂ of 4.5 that is too damped to count as a plasmon. With such a loss a zero counts only if its width is under a fifth of its energy, and this one's width is 0.21 eV, which depends on the assumed damping. That polarisation has no plasmon up to 22 eV.", "Up to 8 eV, the mean ε₂ of the transitions between bands has local peaks of 8.3 at 1.6 eV and 9.9 at 2.6 eV. For light polarised in the direction in which the crystal conducts best, the ε₂ of the transitions between bands is already over 1 at 0.3 eV, the lowest energy that is looked at, so no onset is given.", "At 633 nm, depending on the polarisation, the reflectance runs from 27 to 34%, a contrast of 7 points.", "Between 0.5 and 5 eV, a small sphere of it in water absorbs with its most prominent peak at 0.55 eV, where its cross-section for each volume is 6.6 μm² per μm³ and ε is −2.9 + 3.3i for the polarisation that absorbs most. By 5 eV that cross-section has risen further, to 43. The sphere's plasmon needs ε₁ near −3.5 and a small ε₂.", "From 0.3 eV, the lowest energy that is looked at, to 0.68 eV the crystal is hyperbolic: ε₁ is negative for one polarisation and positive for another, and in both larger in size than ε₂. The loss matters least at 0.38 eV, where ε is −43 + 17i along b and 7.8 + 1.9i perpendicular to the ab plane. Its upper end is set by the negative ε₁, and just beyond it ε is −4.6 + 4.7i along b."]}, "run_times": {"this_property": ["r²SCAN single point with independent-particle optics (9 atoms, 432 k-points, 216-point k-mesh for the optics, 114 bands, k·p interpolation between the k-points): 2.4 min on 4 vCPUs (Intel Xeon)."]}}